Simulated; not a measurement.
{"formula": "Cs2PaSeI5", "space_group": "I4mm", "property": "orbital make-up of the electronic states", "method": {"name": "r²SCAN+rVV10, with Löwdin's projections of the states", "program": "our DFT code", "known_error": "In our tests on 61 crystals, our DFT code and VASP agreed within 0.05 eV on a centre and 1 point on a share nine times in ten, but another choice of orbitals often changes a share by 10 to 60% of itself, and typically moves a centre by 0.1 eV, or by 0.3 for an early metal's d and 0.7 for a metal's p."}, "notes": ["Our DFT code projects the states on free atoms' orbitals, made orthogonal by Löwdin's method, and our own script averages over energy, so counts and shares are approximate.", "A shell's centre is the mean energy of the middle 80% of its filled states, over all its element's atoms, and its marks are the means around their 10% and 90% points. Its count includes its share of the bonds, so a formally empty shell has one too.", "Energies are from the valence-band top, and states are counted down to −12 eV, or −17 for Cs 5p, Pa 6d, Se 4p and I 5p. A shell may have gaps between its marks, so its centre is a mean and needn't be a level. Weight in a distant band can pull a mark far out, and the centre too.", "In reality the 5f states of Pa are much changed by spin–orbit coupling and by correlation, which are left out, so their figures are only a rough guide.", "The shares of the highest filled and the lowest empty state are means over any states that are degenerate with them. Those within 0.3 eV can differ, since a flatter band nearby can outweigh that state.", "The rest of the states lies in shells that aren't named, such as most elements' outer s, or in no orbital, as between the atoms. Most metals' empty p shells aren't projected on, so their neighbours' counts and shares take in part of that weight.", "The empty d shell of Cs isn't projected on, so the other atoms' shares take in part of that weight.", "The d shell of Pa is wide enough to take in part of the neighbours' states, so its weight in the filled states can be too high.", "These states are calculated without spin–orbit coupling, which would split Cs 5p, I 5p and Se 4p.", "The remaining notes are on the crystal's structure and ground state.", "Few compounds of Pa have been made, so a missing competing phase is likelier than usual.", "Where empty 5f levels set the gap, that in r²SCAN+rVV10 can be far narrower than a hybrid functional's, and we haven't tested it against measurement.", "With spin–orbit coupling a gap in r²SCAN+rVV10 is usually too narrow, so it needn't be nearer the real one than the gap without."], "structure": {"cell": {"a": 8.256, "c": 11.571}, "sites": [["Cs", "4b", 0, 0.5, 0], ["Pa", "2a", 0, 0, 0.234], ["Se", "2a", 0, 0, 0.0142], ["I", "2a", 0, 0, 0.4961], ["I", "8c", 0.2438, 0.2438, 0.7513]], "relaxed_in": "r²SCAN+rVV10", "starting_structure": "a calculated one from the Alexandria database"}, "values": {"filled_shells": {"Cs 5p": {"electrons_per_atom": 6.0, "centre_eV": -7.73, "lower_mark_eV": -7.8, "upper_mark_eV": -7.7}, "Pa 6d": {"electrons_per_atom": 2.9, "centre_eV": null, "lower_mark_eV": null, "upper_mark_eV": -0.9}, "Pa 5f": {"electrons_per_atom": 1.7, "centre_eV": -0.9, "lower_mark_eV": -2.1, "upper_mark_eV": -0.3}, "Se 4p": {"electrons_per_atom": 4.4, "centre_eV": -0.62, "lower_mark_eV": -2.0, "upper_mark_eV": -0.2}, "I 5p": {"electrons_per_atom": 5.3, "centre_eV": -1.76, "lower_mark_eV": -2.8, "upper_mark_eV": -0.7}}, "shares_within_0.3_eV_of_the_valence_band_top_percent": {"Se 4p": 47, "I 5p": 39, "Pa 5f": 9, "Pa 6d": 3, "the rest": 2}, "shares_within_0.3_eV_of_the_conduction_band_bottom_percent": {"Pa 5f": 93, "I 5p": 5, "the rest": 1}, "shares_of_the_highest_filled_state_percent": {"I 5p": 50, "Se 4p": 41, "Pa 5f": 6, "Pa 6d": 3}, "shares_of_the_lowest_empty_state_percent": {"Pa 5f": 99, "the rest": 1}}, "ground_state": {"method": "r²SCAN+rVV10", "program": "our DFT code", "energy_above_hull_meV_per_atom": 18, "magnetic_order": "none"}, "notes_on_the_results": {"notes": ["Part of Pa 6d lies far down, among the s bands, which pull its lower mark down to −11.7 eV, and can pull its centre too, which comes out at −3.36 eV, so neither is given as a value.", "The highest energy at which Cs 5p holds most of the states is −7.67 eV, and the next band begins 4.05 eV above that."]}, "run_times": {"this_property": ["Our DFT code, r²SCAN+rVV10 single point with density of states (9 atoms, 5×5×5 k-mesh, 10×10×10 k-mesh for the density of states): 97 s on 16 vCPUs (Intel Xeon)."]}}